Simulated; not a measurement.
{"formula": "K3Ce2ScSe6", "space_group": "C2/m", "property": "altermagnetism and spin splitting", "method": {"name": "r²SCAN+rVV10", "program": "dft", "known_error": "Its classing of a given order agreed with a second analysis for all 137 antiferromagnets in our tests, so it is as sure as the calculated order and structure."}, "notes": ["These values belong to the calculated collinear order, which may well not be the real one, and another order would have others.", "The remaining notes are on the crystal's structure and ground state.", "r²SCAN leaves the 4f electron of trivalent Ce at the Fermi level, which can make an insulator a metal. A partly filled 4f shell has several states in r²SCAN, and a calculation can end in one that is up to 0.1 eV per atom above the lowest.", "r²SCAN+rVV10 can choose the wrong magnetic order, or give one to a crystal that really has none."], "caution": "The crystal's structure or ground state is in some doubt; see the notes after the results.", "structure": {"cell": {"a": 7.346, "b": 12.726, "c": 7.926, "beta": 108.08}, "sites": [["K", "2a", 0, 0, 0], ["K", "4g", 0, 0.3296, 0], ["Ce", "4h", 0, 0.1662, 0.5], ["Sc", "2d", 0, 0.5, 0.5], ["Se", "4i", 0.2573, 0, 0.7082], ["Se", "8j", 0.2256, 0.3435, 0.7075]], "relaxed_in": "r²SCAN+rVV10", "starting_structure": "a calculated one from the Alexandria database"}, "values": {"is_altermagnet": false, "largest_spin_moment_within_a_sphere_μB": 1.01}, "ground_state": {"method": "r²SCAN+rVV10", "program": "dft", "energy_above_hull_meV_per_atom": 20, "magnetic_order": "antiferromagnetic", "kind_of_order_is_decided_in_this_method": false}, "notes_on_the_results": {"notes": ["In the calculated order, spins are opposed in all of the Ce–Ce pairs at 4.23 Å and in all at 4.25 Å. The real crystal's pattern can be another.", "It isn't an altermagnet, since an inversion takes one spin's atoms to the other's, which makes the two spins' bands the same at every k-point. None of the orders that were searched is one.", "The remaining notes are on the crystal's structure and ground state.", "The magnetic order is undecided, since the lowest states are too close to rank with confidence.", "The gap depends on the order: in r²SCAN+rVV10 and on the same k-points, another state, with a net moment of 2.0 μB per formula unit, has a gap that is 0.08 eV narrower.", "Beside the open 4f shell of trivalent Ce, the gap in r²SCAN+rVV10 usually opens at the 4f levels, and one of this size was typically a third of HSE06's in our tests."]}}